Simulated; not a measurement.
{"formula": "OsB2", "space_group": "Pmmn", "property": "relaxed structure and ground state", "method": {"name": "SCAN", "program": "VASP 6.6.1", "in_general": "The crystal is relaxed with density functional theory in VASP, a plane-wave PAW code, using SCAN, a meta-GGA functional, with spin. DFT starts from a learned potential's guess (PET-MAD or PET-OMat) where that lies near the starting structure, and from the starting structure too where the guess goes far. A few collinear magnetic orders are tried wherever a moment survives, and the relaxation keeps the starting symmetry unless such an order lowers it. All this is at 0 K, for perfectly ordered crystals, without zero-point energy, spin–orbit coupling, a Hubbard U or long-range dispersion forces. VASP gives the energies, forces and stresses, and our own optimiser moves the atoms and the cell, with the stress corrected for the finite cutoff."}, "values": {"volume_Å3_per_atom": 9.03, "density_g_per_cm3": 12.98, "formation_energy_eV_per_atom": -0.178, "band_gap_eV": 0.0, "magnetic_order": "none"}, "structure": {"origin_choice": 2, "cell": {"a": 2.863, "b": 4.66, "c": 4.062}, "sites": [["Os", "2a", 0.25, 0.25, 0.1564], ["B", "4e", 0.25, 0.0561, 0.6395]], "relaxed_in": "SCAN", "starting_structure": "a measured one from the Crystallography Open Database", "before_relaxation": {"space_group": "Pmmn", "origin_choice": 2, "cell": {"a": 2.872, "b": 4.684, "c": 4.076}, "sites": [["Os", "2a", 0.25, 0.25, 0.1535], ["B", "4e", 0.25, 0.058, 0.632]]}}, "measured": ["Measured at an unlisted temperature: a = 2.872 Å, b = 4.684 Å and c = 4.076 Å (Acta Chemica Scandinavica, 1963; COD 1510804). The relaxed volume is 1.2% smaller. In the measured cell, the relaxed fractional coordinates put every atom within 0.04 Å of its measured place."], "notes_on_the_results": {"notes": ["Relaxed OsB₂: space group Pmmn, 6 atoms in the primitive cell, 9.03 Å³ per atom, 12.98 g/cm³", "Neighbours: Os has 8 B (2 at 2.16, 4 at 2.18 and 2 at 2.29 Å) and 6 Os (2 at 2.86 and 4 at 3.02 Å). B has 3 B (1 at 1.81 and 2 at 1.90 Å) and 4 Os (1 at 2.16, 2 at 2.18 and 1 at 2.29 Å).", "Formation energy: −0.178 eV per atom, from hcp Os (space group P6_3/mmc) and α-rhombohedral B (space group R-3m).", "Magnetism: no moments. No lower state came from starting with parallel spins.", "Band gap (SCAN): none, so it is a metal. The density of states at the Fermi level, averaged over about 0.1 eV, is 0.18 per eV per atom."]}, "run_times": {"this_calculation": ["VASP, SCAN single point, 4 runs (6 atoms): from 38 s (90 k-points, spin-polarised, light settings) to 1.8 min (400 k-points, spin-polarised, light settings) on 4 vCPUs (AMD EPYC), summing to 4.4 min.", "The learned potential PET-OMat, finite-difference Hessian to precondition DFT's relaxation (6 atoms): 9 s on 4 vCPUs (AMD EPYC).", "VASP, SCAN relaxation (6 atoms, 360 k-points, 4 steps): 2.3 min on 4 vCPUs (AMD EPYC).", "VASP, SCAN single point with band energies (6 atoms, 756 k-points, bands at 345 k-points): 4.5 min on 4 vCPUs (AMD EPYC).", "Together these used 46 vCPU-minutes."]}}